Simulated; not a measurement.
{"formula": "SrCu3P2", "space_group": "C2/m", "property": "relaxed structure and formation energy", "method": {"name": "r²SCAN", "program": "dft", "known_error": "On compounds other than oxides and halides in our tests, it missed measured formation enthalpies by 0.06 eV per atom and volumes by 1.6% on average. Its competing phases and elements may have used any of our builds. Put on one zero, their energies agreed within 0.13 meV per atom in nine of ten, but about one magnetic run in fifty ended in another state."}, "notes": ["A learned potential took the relaxation's first steps, and DFT finished it. No distortion of lower symmetry was looked for, except any that an order of spins or orbitals brings, so the crystal may be unstable against one.", "The hull is built from a list of measured and predicted phases of these elements, in the same method. Most of those were relaxed by a learned potential and then loosely by DFT, which in a few left the potential's cell as it was.", "In our tests the cohesive energies of 22 transition metals missed by 0.4 eV per atom on average, and a compound carries its elements' errors in proportion.", "The states at the Fermi level are averaged over about 0.1 eV.", "A label such as Cu1 counts that element's sites, in the structure's order.", "The formation energy is relative to fcc Sr (ferromagnetic in r²SCAN, unlike the real metal; the moments lower that metal by about 8 meV per Sr atom), fcc Cu and black P (measured enthalpies usually start from red P or else from white P, which lies higher).", "Our list of phases has no other structure of this formula, so none was compared."], "structure": {"cell": {"a": 14.86, "b": 3.945, "c": 7.193, "beta": 113.83}, "sites": [["Sr", "4i", 0.1497, 0, 0.0665], ["Cu", "4i", 0.044, 0, 0.3778], ["Cu", "4i", 0.3127, 0, 0.5569], ["Cu", "4i", 0.4085, 0, 0.3413], ["P", "4i", 0.1879, 0, 0.6744], ["P", "4i", 0.4791, 0, 0.8102]], "relaxed_in": "r²SCAN", "before_relaxation": {"source": "a calculated one from the Alexandria database", "space_group": "C2/m", "cell": {"a": 14.979, "b": 3.96, "c": 7.25, "beta": 114.01}, "sites": [["Sr", "4i", 0.1495, 0, 0.0658], ["Cu", "4i", 0.0446, 0, 0.3779], ["Cu", "4i", 0.313, 0, 0.5573], ["Cu", "4i", 0.4082, 0, 0.339], ["P", "4i", 0.1888, 0, 0.676], ["P", "4i", 0.4796, 0, 0.8127]]}}, "values": {"formation_energy_eV_per_atom": -0.556, "energy_above_hull_meV_per_atom": 0, "cohesive_energy_eV_per_atom": 3.93, "band_gap_eV": 0.0, "states_at_fermi_level_per_eV_per_atom": 0.2, "unenhanced_sommerfeld_coefficient_mJ_per_K2_per_mol_of_atoms": 0.48, "density_g_per_cm3": 5.86, "volume_Å3_per_atom": 16.07, "magnetic_order": "none", "dimensions_of_bonding": 3, "is_polar": false, "nearest_neighbours_Å": {"Cu–P": 2.33, "Sr–P": 3.09}, "neighbours": {"Sr": "7 P (3 at 3.09, 2 at 3.12 and 2 at 3.15 Å)", "Cu1": "3 P (1 at 2.33 and 2 at 2.34 Å) and 7 Cu at 2.58 to 2.80 Å", "Cu2": "4 P (1 at 2.33, 1 at 2.41 and 2 at 2.58 Å) and 5 Cu (1 at 2.49, 2 at 2.61 and 2 at 2.80 Å) [CuP₄ tetrahedron, uneven bonds, angles 100 to 117°]", "Cu3": "3 P (1 at 2.33 and 2 at 2.41 Å) and 6 Cu (1 at 2.49, 2 at 2.71 and 3 at 2.75 Å) [1 more P at 3.10 Å]", "P1": "6 Cu (2 at 2.33, 2 at 2.41 and 2 at 2.58 Å) and 3 Sr at 3.09 Å", "P2": "4 Cu (1 at 2.33, 2 at 2.34 and 1 at 2.41 Å), 1 P at 2.54 Å and 4 Sr (2 at 3.12 and 2 at 3.15 Å)"}, "shortest_distances_of_other_pairs_Å": {"Sr–Cu": 3.21, "Sr–Sr": 3.95}, "lowest_mixture_of_other_formulas": [{"formula": "SrCu5P3", "space_group": "Cmcm", "share_of_atoms": 0.75, "formation_energy_eV_per_atom": -0.421, "structure_is_from": "Alexandria"}, {"formula": "SrCuP", "space_group": "P6_3/mmc", "share_of_atoms": 0.25, "formation_energy_eV_per_atom": -0.958, "structure_is_from": "the Materials Project"}], "energy_above_that_mixture_meV_per_atom": -1}, "notes_on_the_results": {"notes": ["Through its 7 P, Sr shares faces with 3 Sr, edges with 4 Sr and 8 Cu, and corners with 18 Cu. Through its 3 P, Cu1 shares edges with 2 Sr and 2 Cu, and corners with 7 Sr and 7 Cu (Cu–P–Cu 69 to 115°). Through its 4 P, Cu2 shares edges with 3 Sr and 5 Cu, and corners with 7 Sr and 8 Cu (Cu–P–Cu 100 to 138°). Through its 3 P, Cu3 shares edges with 3 Sr and 1 Cu, and corners with 4 Sr and 11 Cu (Cu–P–Cu 69 to 138°).", "The relaxed crystal is itself among the listed phases, one from Alexandria.", "No lower state came from starting with parallel spins.", "Its electrons could fill whole bands, but these overlap the next by at least 1.32 eV."]}, "run_times": {"relaxation_and_ground_state": ["The learned potential PET-MAD, first guess at the structure, which DFT may not use (12 atoms): 18 s on 4 vCPUs (Intel Xeon).", "r²SCAN single point, 4 runs (12 atoms): from 7 s (200 k-points, light settings) to 25 s (200 k-points, spin-polarised, light settings) on 4 vCPUs, summing to 68 s.", "r²SCAN single point (12 atoms, 525 k-points): 8 s on 16 vCPUs (AMD EPYC).", "r²SCAN relaxation (12 atoms, 192 k-points, 7 steps): 21 s on 16 vCPUs (Intel Xeon).", "r²SCAN single point with band energies (12 atoms, 240 k-points, bands at 314 k-points): 22 s on 16 vCPUs (Intel Xeon).", "Together these used 19 vCPU-minutes."]}}